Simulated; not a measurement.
{"formula": "NaLa(SO4)2·H2O", "space_group": "P3_121", "property": "electronic permittivity and Born charges", "method": {"name": "HSE06 perturbation theory, with the ions held, on the structure from r²SCAN", "program": "dft", "known_error": "In our tests of HSE06 on 19 crystals without moments, the electronic permittivity was typically 2% from the measured one, and at worst 35% too low, but no tested crystal was molecular or hydrogen-bonded."}, "notes": ["The indices and the reflectance, at normal incidence, hold well below the gap and above the vibrations, and the polarisability is by Clausius and Mossotti's relation. A single permittivity is a mean over directions, and the single index and the reflectance follow from the mean electronic permittivity. The principal indices are listed lowest first, and the birefringence is their spread.", "Tensors have x along a and y in the plane of a and b, and a Born tensor is that of the atom at its site's listed position, with a row for each direction of the field. An element's sites are numbered in the structure's order.", "The remaining notes are on the crystal's structure and ground state.", "The gap in r²SCAN is typically 20 to 30% too narrow, by our tests."], "caution": "Some of these results are doubtful; see the notes after them.", "values": {"electronic_permittivity": 2.46, "refractive_index": 1.57, "principal_refractive_indices": [1.555, 1.555, 1.599], "birefringence": 0.044, "reflectance_below_the_gap": 0.049, "electronic_polarisability_Å3_per_formula_unit": 14.7, "electronic_permittivity_tensor": [[2.42, 0, 0], [0, 2.42, 0], [0, 0, 2.56]], "born_charges_e": [{"site": "Na", "mean": 1.2, "tensor": [[1.02, 0, 0], [0, 1.32, 0], [0, -0.04, 1.26]]}, {"site": "La", "mean": 4.09, "tensor": [[3.65, 0, 0], [0, 4.27, 0.01], [0, -0.2, 4.36]]}, {"site": "H", "mean": 0.49, "tensor": [[0.71, 0.05, 0.12], [0.12, 0.35, 0.05], [0.13, 0.03, 0.4]]}, {"site": "S", "mean": 3.56, "tensor": [[4.02, -0.21, -0.12], [0, 2.72, 0.17], [0.09, 0.05, 3.95]]}, {"site": "O1", "mean": -0.98, "tensor": [[-1.29, 0, 0], [0, -0.93, -0.07], [0, -0.05, -0.71]]}, {"site": "O2", "mean": -1.63, "tensor": [[-1.01, -0.59, 0.25], [-0.52, -2.32, 0.78], [0.23, 0.78, -1.58]]}, {"site": "O3", "mean": -1.48, "tensor": [[-1.54, 0.09, -0.35], [0.07, -0.97, 0.04], [-0.38, 0.04, -1.92]]}, {"site": "O4", "mean": -1.44, "tensor": [[-1.02, -0.18, 0.1], [-0.16, -1.38, 0.29], [0.06, 0.34, -1.93]]}, {"site": "O5", "mean": -1.65, "tensor": [[-2.56, 0.01, -0.7], [-0.06, -1.03, 0.03], [-0.78, 0.05, -1.37]]}]}, "measured": ["Measured: refractive index 1.586 (single crystal, at 589 nm, along c).", "Measured: refractive index 1.564 (single crystal, at 589 nm, in the basal plane)."], "structure": {"cell": {"a": 7.075, "c": 12.956}, "sites": [["Na", "3a", 0.4759, 0, "1/3"], ["La", "3b", 0.435, 0, "5/6"], ["H", "6c", 0.06, 0.9534, 0.5311], ["S", "6c", 0.0119, 0.4551, 0.413], ["O", "3b", 0.0762, 0, "5/6"], ["O", "6c", 0.1171, 0.6191, 0.8459], ["O", "6c", 0.1322, 0.3953, 0.9854], ["O", "6c", 0.1345, 0.64, 0.3412], ["O", "6c", 0.1607, 0.4068, 0.473]], "relaxed_in": "r²SCAN", "starting_structure": "a measured one from the Crystallography Open Database"}, "ground_state": {"method": "r²SCAN", "program": "dft", "energy_above_hull_meV_per_atom": 0, "magnetic_order": "none"}, "notes_on_the_results": {"notes": ["The structure's stability wasn't tested in HSE06. In r²SCAN a vibration at Γ is imaginary, at 148i cm⁻¹.", "The remaining notes are on the crystal's structure and ground state.", "Learned potentials relaxed some other structures of this formula and put them higher, and DFT didn't calculate them, so one may still be lower."]}, "run_times": {"this_property": ["HSE06 single point (45 atoms, 9 k-points): 53 s on 16 vCPUs (Intel Xeon).", "HSE06 DFPT permittivity and Born charges with their ground state (45 atoms, 9 k-points, further k-points of its own for the field's response): 1.9 min on 32 vCPUs (AMD EPYC).", "Together these used 76 vCPU-minutes."]}}